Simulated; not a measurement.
{"material": "amorphous SiO₂/largely crystalline HfO₂ with an oxide layer of 75% Dy and 25% Gd", "family": "dipole layers between amorphous silica and largely crystalline hafnia", "design": {"dopant": "Gd", "codopant": "Dy", "share": 75}, "added_cations_1e14_per_cm2": {"Dy": 5.44, "Gd": 1.81}, "method": "Learned potentials made this structure. NEP89 quenched the two films, and PET-MAD relaxed them, and then, with every mass set to 25 u, melted the middle of the stack at 5000 K, held it at 3200 K for 4.5 ps, cooled it to 1400 K in 9 ps and then to 100 K, and relaxed it. r²SCAN in VASP at 420 eV (PAW, Γ point, dipole correction) then relaxed it for up to 12 steps, towards 0.12 eV/Å. Atoms tagged 0 stayed where the potentials put them, and those tagged 2 moved as one body. A threshold shift is the vacuum step of a blank, which is the same stack with a layer of HfO₂, less this stack's. The learned potential is poor for open 4f shells, so it melted Y in place of Dy, and only the DFT relaxation tells the two apart. There Dy is trivalent, with its 4f electrons held in the core, so their levels are left out of the gap. The learned potential is poor for open 4f shells, so it melted Y in place of Gd, and only the DFT relaxation tells the two apart. There Gd is trivalent, with its 4f electrons held in the core, so their levels are left out of the gap. Our DFT code has no PAW file of Eu, Gd or Yb with 4f in the core, so VASP calculated these cells. The undoped ones are our DFT code's.", "check_against_measurements": "This method missed its check: for six elements, differences between mean shifts were 0.32 V off, where 0.25 was allowed and predicting no change gives 0.44. That supports a large change's direction, and not its size. The other quantities are unchecked. Measured with Dy alone, in other stacks: about −0.25 V from a 1 nm cap, of which an unknown share reached the interface (Van Elshocht et al., Journal of Vacuum Science and Technology B 27, 209, 2009). Measured with Gd alone, in other stacks: about −0.35 V from a cap of unknown dose, though +0.11 V without the gate's silicon overlayer (Caraveo-Frescas et al., Applied Physics Letters, 2012).", "limits": "There is no silicon channel, gate metal or fixed charge, and the layer was put at the interface by hand. The potentials have no explicit long-range electrostatics. PET-MAD's energies favour large dipoles more than r²SCAN's do, so it probably exaggerates differences between layers. The slab's free faces can set its gap. The melt's height is fixed by an assumed volume for each oxide, which the added thickness mostly repeats.", "note": "This is one small glass. Its step scatters from glass to glass by 0.6 to 1.2 V, depending on the layer, so only the mean of many is a prediction. A state's shares are of its weight inside VASP's PAW spheres, and another division would give other shares.", "caution": "Some of these results are doubtful; see the notes after them.", "zero_of_the_shifts": "The blank only adds HfO₂ to HfO₂, which should shift nothing, yet its vacuum step lies 0.26 ± 0.05 V from that of the stack with no layer, for an unknown cause. So the zero of these shifts is unsure by about that much, and those from the blank were mostly more negative than the measured ones.", "threshold_shift_of_all_cells_V": {"mean": -0.451, "standard_error": 0.075, "cells": 128, "mean_from_the_stack_with_no_layer": -0.186}, "r2SCAN": {"vacuum_step_hafnia_less_silica_eV": 0.485, "slab_gap_eV": 3.383, "highest_filled_state_shares": {"Si": 0.0, "O": 0.94, "Hf": 0.06, "Dy": 0.0, "Gd": 0.0}, "lowest_empty_state_shares": {"Si": 0.35, "O": 0.54, "Hf": 0.01, "Dy": 0.03, "Gd": 0.07}, "threshold_shift_V": -1.881, "largest_force_left_eV_per_angstrom": 0.096, "dopants": {"Dy": {"effective_coordination_number": 5.48, "oxygen_bond_angstrom": 2.287, "share_of_its_oxygens_on_Si": 0.23, "share_of_its_oxygens_on_Hf": 0.77}, "Gd": {"effective_coordination_number": 4.77, "oxygen_bond_angstrom": 2.244, "share_of_its_oxygens_on_Si": 0.4, "share_of_its_oxygens_on_Hf": 0.5}}, "Si_O_Si_bridges": 42, "oxygens_on_one_Si": 11, "O_O_bonds": 0}, "structure_from_the_learned_potentials": {"cell_angstrom": [10.5, 10.5, 29.0], "elements": "Si O O Si O O O O O O O O O O Si O O O O Si O Si O Si O O O Si O O Si O Si Si O O O O O Si O O Si Si Si Si Si O O O O O O Si Si O O O Si Si Si Si O O O O O O Si Si O O O O Hf O O Hf Hf O O Hf O O O O O Hf Hf O O Hf Hf O O Hf O O O O O Hf O O O Hf Hf Hf O O Hf O O O Hf O O O O O O O O Hf O Hf Hf Hf Hf O O O O O O O O Hf Hf Hf Hf O O O O O O Dy O Dy O O O Dy O Gd O Dy Dy O Gd O Dy O", "tags": "10011111001101001000000010101101100110010001010000011001001111001111100122122122222111111222112121112121222112121222112211221121211122121222111111111111111111111111", "positions_angstrom": [[5.296, 4.376, 9.405], [6.033, 1.217, 6.197], [3.886, 8.082, 8.513], [5.46, 9.915, 15.992], [6.411, 4.3, 12.369], [0.726, 8.083, 12.291], [10.365, 0.648, 9.274], [6.712, 3.807, 9.88], [4.447, 2.524, 7.924], [1.002, 2.716, 5.16], [2.178, 4.375, 13.097], [7.223, 1.824, 11.584], [8.086, 0.843, 7.883], [1.582, 8.071, 9.736], [3.244, 1.565, 8.453], [6.092, 9.52, 7.729], [6.602, 4.789, 14.978], [9.304, 9.105, 7.932], [6.905, 5.936, 5.925], [1.547, 9.244, 5.764], [5.449, 5.414, 8.176], [9.769, 4.477, 8.393], [0.288, 3.91, 7.292], [2.596, 6.413, 5.887], [7.517, 7.403, 14.017], [10.462, 9.365, 5.485], [8.174, 10.128, 10.287], [6.982, 0.121, 6.899], [4.276, 3.941, 16.915], [4.148, 4.344, 10.438], [2.14, 1.703, 5.775], [0.762, 2.674, 10.951], [4.523, 9.687, 11.736], [4.805, 9.402, 8.7], [7.857, 9.764, 5.831], [9.217, 3.174, 9.224], [3.208, 8.622, 11.796], [8.753, 5.523, 7.702], [1.642, 5.239, 5.289], [5.624, 4.792, 13.705], [5.622, 3.816, 6.024], [9.032, 7.354, 5.868], [8.516, 5.862, 6.138], [8.196, 0.498, 11.683], [4.952, 2.414, 6.373], [0.423, 1.052, 10.736], [9.152, 8.893, 6.296], [4.192, 6.049, 5.867], [2.104, 0.169, 5.223], [2.278, 7.878, 5.182], [9.487, 4.816, 5.277], [9.72, 1.015, 11.814], [1.483, 10.427, 11.157], [5.515, 5.344, 6.54], [2.284, 7.912, 8.264], [5.187, 9.588, 10.242], [2.138, 6.531, 7.442], [2.01, 1.713, 7.411], [8.982, 10.409, 8.87], [1.676, 8.804, 11.209], [10.046, 3.705, 10.566], [7.323, 3.434, 11.383], [3.814, 0.082, 8.291], [1.738, 9.137, 7.367], [0.033, 5.06, 9.769], [8.019, 10.28, 13.122], [5.64, 8.832, 12.568], [2.912, 1.94, 9.931], [5.984, 7.807, 13.741], [0.465, 4.179, 5.702], [3.65, 2.209, 5.425], [4.188, 0.67, 12.197], [7.246, 10.094, 23.774], [1.998, 3.082, 23.791], [5.899, 8.063, 19.24], [1.999, 10.087, 23.779], [4.442, 6.579, 23.84], [1.747, 8.397, 19.475], [5.871, 3.083, 22.299], [9.686, 3.086, 23.837], [7.246, 3.09, 23.767], [0.626, 10.088, 22.307], [9.688, 6.59, 23.831], [3.949, 10.424, 16.375], [1.003, 4.34, 17.1], [8.435, 10.398, 18.975], [0.863, 3.146, 20.025], [8.395, 0.627, 14.982], [9.622, 3.258, 17.519], [1.998, 6.59, 23.79], [4.442, 3.077, 23.835], [0.628, 3.089, 22.316], [1.166, 5.015, 19.253], [10.299, 0.142, 14.937], [10.011, 4.837, 22.022], [4.233, 10.495, 18.438], [2.034, 8.335, 21.827], [0.735, 10.032, 20.225], [5.821, 10.116, 20.056], [5.924, 9.477, 17.516], [7.283, 8.337, 21.822], [0.838, 7.02, 16.356], [10.009, 8.339, 22.016], [2.766, 6.059, 15.554], [2.038, 4.84, 21.834], [8.541, 8.338, 23.404], [3.29, 1.33, 23.412], [7.2, 1.284, 19.644], [0.809, 6.725, 20.218], [7.284, 4.845, 21.818], [1.294, 1.248, 19.411], [4.441, 10.08, 23.838], [5.957, 6.382, 20.199], [9.687, 10.088, 23.83], [8.537, 1.338, 23.401], [7.281, 1.338, 21.816], [9.316, 7.22, 16.256], [5.39, 6.843, 17.521], [10.01, 1.341, 22.017], [4.755, 1.331, 22.016], [3.218, 5.003, 19.117], [8.238, 9.49, 15.998], [4.76, 4.834, 22.024], [3.29, 8.329, 23.413], [8.608, 2.626, 19.099], [3.726, 5.876, 17.34], [8.538, 4.837, 23.404], [8.865, 8.904, 17.809], [5.872, 10.083, 22.305], [2.162, 10.237, 18.12], [5.727, 1.645, 18.159], [0.25, 8.472, 18.014], [2.034, 1.342, 21.828], [4.758, 8.331, 22.022], [0.399, 1.568, 17.573], [7.248, 6.589, 23.783], [2.191, 1.654, 15.1], [0.629, 6.588, 22.313], [5.877, 6.584, 22.31], [3.293, 4.831, 23.418], [1.492, 0.184, 16.111], [3.825, 8.603, 19.215], [6.283, 0.71, 15.396], [7.38, 4.446, 17.473], [5.438, 8.54, 15.107], [9.705, 5.002, 18.702], [6.24, 3.162, 20.228], [7.307, 6.37, 16.36], [3.271, 1.561, 19.369], [2.203, 6.495, 13.356], [5.091, 6.377, 13.517], [0.375, 6.466, 14.41], [8.865, 3.907, 11.651], [7.728, 4.932, 19.642], [4.526, 3.639, 13.991], [3.31, 2.742, 11.888], [8.502, 2.413, 15.956], [9.642, 8.267, 14.102], [2.503, 3.716, 15.225], [1.41, 8.696, 15.494], [4.435, 3.286, 19.147], [2.058, 6.843, 17.999], [6.226, 2.944, 16.239], [7.738, 7.44, 18.513]]}, "structure_after_r2SCAN": {"cell_angstrom": [10.5, 10.5, 29.0], "elements": "Si O O Si O O O O O O O O O O Si O O O O Si O Si O Si O O O Si O O Si O Si Si O O O O O Si O O Si Si Si Si Si O O O O O O Si Si O O O Si Si Si Si O O O O O O Si Si O O O O Hf O O Hf Hf O O Hf O O O O O Hf Hf O O Hf Hf O O Hf O O O O O Hf O O O Hf Hf Hf O O Hf O O O Hf O O O O O O O O Hf O Hf Hf Hf Hf O O O O O O O O Hf Hf Hf Hf O O O O O O Dy O Dy O O O Dy O Gd O Dy Dy O Gd O Dy O", "tags": "10011111001101001000000010101101100110010001010000011001001111001111100122122122222111111222112121112121222112121222112211221121211122121222111111111111111111111111", "positions_angstrom": [[5.251, 4.312, 9.356], [6.033, 1.217, 6.197], [3.886, 8.082, 8.513], [5.417, 9.66, 15.849], [6.277, 4.088, 12.233], [0.713, 7.954, 12.256], [10.374, 0.626, 9.266], [6.664, 3.681, 9.767], [4.447, 2.524, 7.924], [1.002, 2.716, 5.16], [2.163, 4.187, 13.052], [7.195, 1.687, 11.457], [8.086, 0.843, 7.883], [1.553, 8.042, 9.71], [3.244, 1.565, 8.453], [6.092, 9.52, 7.729], [6.636, 4.504, 14.824], [9.304, 9.105, 7.932], [6.905, 5.936, 5.925], [1.547, 9.244, 5.764], [5.449, 5.414, 8.176], [9.769, 4.477, 8.393], [0.288, 3.91, 7.292], [2.596, 6.413, 5.887], [7.489, 7.141, 13.899], [10.462, 9.365, 5.485], [8.185, 10.021, 10.23], [6.982, 0.121, 6.899], [4.203, 3.705, 16.758], [4.106, 4.264, 10.388], [2.14, 1.703, 5.775], [0.704, 2.616, 10.954], [4.542, 9.528, 11.728], [4.805, 9.402, 8.7], [7.857, 9.764, 5.831], [9.206, 3.146, 9.171], [3.197, 8.518, 11.739], [8.753, 5.523, 7.702], [1.642, 5.239, 5.289], [5.582, 4.556, 13.625], [5.622, 3.816, 6.024], [9.032, 7.354, 5.868], [8.516, 5.862, 6.138], [8.165, 0.372, 11.631], [4.952, 2.414, 6.373], [0.412, 0.991, 10.75], [9.152, 8.893, 6.296], [4.192, 6.049, 5.867], [2.104, 0.169, 5.223], [2.278, 7.878, 5.182], [9.487, 4.816, 5.277], [9.673, 0.931, 11.787], [1.452, 10.349, 11.179], [5.515, 5.344, 6.54], [2.284, 7.912, 8.264], [5.204, 9.568, 10.228], [2.138, 6.531, 7.442], [2.01, 1.713, 7.411], [8.992, 10.401, 8.857], [1.656, 8.721, 11.21], [10.004, 3.642, 10.552], [7.263, 3.292, 11.268], [3.814, 0.082, 8.291], [1.738, 9.137, 7.367], [0.003, 5.022, 9.794], [7.949, 10.117, 13.028], [5.643, 8.543, 12.42], [2.871, 1.872, 9.934], [5.964, 7.549, 13.625], [0.465, 4.179, 5.702], [3.65, 2.209, 5.425], [4.239, 0.489, 12.267], [7.122, 9.772, 23.547], [1.874, 2.761, 23.564], [5.843, 7.774, 19.086], [1.874, 9.766, 23.552], [4.317, 6.258, 23.613], [1.692, 8.086, 19.312], [5.746, 2.761, 22.072], [9.561, 2.765, 23.61], [7.121, 2.769, 23.54], [0.501, 9.767, 22.08], [9.563, 6.268, 23.604], [3.896, 10.156, 16.212], [0.981, 4.017, 16.956], [8.351, 10.08, 18.817], [0.761, 2.81, 19.81], [8.362, 0.37, 14.898], [9.602, 2.922, 17.392], [1.874, 6.268, 23.562], [4.317, 2.756, 23.608], [0.503, 2.768, 22.089], [1.099, 4.699, 19.122], [10.258, -0.143, 14.784], [9.886, 4.516, 21.795], [4.16, 10.184, 18.273], [1.91, 8.014, 21.6], [0.65, 9.707, 20.021], [5.72, 9.829, 19.866], [5.859, 9.189, 17.365], [7.158, 8.016, 21.595], [0.764, 6.747, 16.245], [9.884, 8.017, 21.789], [2.7, 5.818, 15.444], [1.913, 4.519, 21.607], [8.416, 8.017, 23.177], [3.166, 1.009, 23.185], [7.11, 0.979, 19.449], [0.708, 6.421, 20.017], [7.16, 4.524, 21.591], [1.246, 0.915, 19.249], [4.317, 9.759, 23.611], [5.837, 6.064, 19.984], [9.563, 9.766, 23.603], [8.413, 1.016, 23.174], [7.157, 1.017, 21.589], [9.256, 6.933, 16.132], [5.338, 6.582, 17.346], [9.885, 1.02, 21.79], [4.63, 1.01, 21.789], [3.122, 4.747, 18.949], [8.218, 9.209, 15.874], [4.635, 4.512, 21.798], [3.166, 8.008, 23.186], [8.528, 2.31, 18.912], [3.668, 5.638, 17.211], [8.413, 4.516, 23.177], [8.81, 8.588, 17.675], [5.747, 9.762, 22.078], [2.102, 9.915, 17.95], [5.656, 1.344, 17.968], [0.191, 8.171, 17.857], [1.91, 1.021, 21.601], [4.633, 8.01, 21.795], [0.358, 1.243, 17.405], [7.123, 6.268, 23.556], [2.13, 1.396, 14.955], [0.504, 6.267, 22.086], [5.752, 6.262, 22.083], [3.169, 4.51, 23.191], [1.433, -0.085, 15.956], [3.763, 8.29, 19.04], [6.265, 0.443, 15.274], [7.236, 4.161, 17.338], [5.384, 8.304, 14.951], [9.654, 4.685, 18.5], [6.187, 2.842, 20.033], [7.254, 6.077, 16.239], [3.202, 1.244, 19.177], [2.17, 6.3, 13.313], [5.047, 6.129, 13.442], [0.318, 6.21, 14.291], [8.778, 3.816, 11.595], [7.661, 4.633, 19.455], [4.502, 3.398, 13.949], [3.351, 2.587, 11.937], [8.466, 2.142, 15.846], [9.609, 8.023, 14.03], [2.419, 3.465, 15.171], [1.339, 8.412, 15.363], [4.349, 3.013, 18.987], [2.001, 6.577, 17.85], [6.155, 2.674, 16.098], [7.673, 7.129, 18.37]]}, "notes_on_the_results": {"known_limit": "Where our DFT code holds a lanthanide's 4f shell in the core, it uses pslibrary's PAW files with an added f projector. That projector was set by agreement with VASP, so a repeat in VASP isn't wholly independent. "}, "run_times": ["melt and quench of 2 cells with the learned potential PET-MAD, 64 runs (164 atoms): 3,601 to 6,739 s each on 4 vCPUs (AMD EPYC).", "r²SCAN relaxation in VASP, 128 runs (164 atoms): 1,107 to 6,938 s each on 16 vCPUs (AMD EPYC, Intel Xeon).", "HSE06 single point in VASP, 4 runs (164 atoms): 1,391 to 2,169 s each on 16 vCPUs (AMD EPYC, Intel Xeon)."]}